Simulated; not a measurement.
{"formula": "Fe2TiSi", "space_group": "Fm-3m", "property": "Seebeck coefficient against doping and temperature", "of": {"carriers": "electrons"}, "method": {"name": "Boltzmann equation at a constant relaxation time, on HSE06's bands with spin–orbit coupling", "program": "The DFT code and BoltzTraP2 26.3.1", "known_error": "In our tests on 16 doped crystals with gaps under 1 eV in r²SCAN, it missed 66 measured coefficients by 20 μV/K in the median, and nine in ten by under 70. Our tests had bands that were fitted to HSE06's levels at fewer k-points."}, "notes": ["In an intermetallic compound of a transition metal, HSE06 can make the gap far too wide.", "Each mass is that of one parabolic band with as many electrons and the same conductivity or Seebeck coefficient.", "While one sign of carrier conducts, the coefficient depends on how the relaxation time changes with energy, and not on its length. The second set of values has scattering in proportion to the density of states, which in doped crystals missed measurements by more, nearly always falling short, and sometimes had the wrong sign.", "Doping only moves the Fermi level in the static crystal's bands, which is crude at 10²¹ per cm³. Phonon drag and polarons are left out, and whether the crystal can be so doped or so heated isn't calculated.", "The remaining notes are on the crystal's structure and ground state.", "In an intermetallic compound, boride, carbide or silicide of a transition metal, the gap in r²SCAN can be too wide as well as too narrow."], "caution": "Some of these results are doubtful; see the notes after them.", "structure": {"cell": {"a": 5.644}, "sites": [["Fe", "8c", 0.25, 0.25, 0.25], ["Ti", "4a", 0, 0, 0], ["Si", "4b", 0.5, 0.5, 0.5]], "relaxed_in": "r²SCAN", "starting_structure": "a calculated one from the Materials Cloud three-dimensional crystals database, as copied in the data set Massive Atomic Diversity"}, "values": {"net_doping_per_cm3": [1e+18, 1e+19, 1e+20, 1e+21], "seebeck_coefficient_microvolt_per_K": {"300 K": [-528, -335, -179, -143], "600 K": [-769, -572, -382, -229], "900 K": [-865, -667, -470, -283]}, "seebeck_coefficient_with_scattering_by_density_of_states_microvolt_per_K": {"300 K": [-450, -255, -80, 49], "600 K": [-605, -407, -214, -44], "900 K": [-700, -502, -304, -118]}, "conductivity_over_relaxation_time_1e18_per_ohm_m_s": {"300 K": [0.044, 0.43, 3.6, 18], "600 K": [0.019, 0.18, 1.8, 14], "900 K": [0.012, 0.12, 1.2, 11]}, "undoped_seebeck_coefficient_microvolt_per_K": {"900 K": 590}, "undoped_seebeck_coefficient_with_scattering_by_density_of_states_microvolt_per_K": {"900 K": 888}, "undoped_conductivity_over_relaxation_time_1e18_per_ohm_m_s": {"900 K": 9.9e-05}, "undoped_carriers_of_each_sign_per_cm3": {"900 K": 1900000000000000.0}, "fermi_level_above_the_conduction_band_bottom_eV": {"300 K": [-0.09, -0.03, 0.04, 0.13], "600 K": [-0.3, -0.18, -0.06, 0.07], "900 K": [-0.54, -0.36, -0.19, 0.0]}, "conductivity_mass_in_electron_masses": {"300 K": [0.64, 0.66, 0.79, 1.5], "600 K": [1.5, 1.5, 1.6, 2.0], "900 K": [2.3, 2.3, 2.3, 2.5]}, "seebeck_mass_in_electron_masses": {"300 K": [1.3, 1.3, 1.7, 5.7], "600 K": [4.2, 4.3, 4.5, 6.2], "900 K": [5.9, 5.9, 6.0, 6.4]}, "highest_power_factor_over_relaxation_time_1e10_W_per_m_K2_s": {"300 K": 37, "600 K": 75, "900 K": 90}, "doping_at_that_power_factor_per_cm3": {"300 K": 1e+21, "600 K": 1e+21, "900 K": 1e+21}, "seebeck_coefficient_at_that_power_factor_microvolt_per_K": {"300 K": -143, "600 K": -229, "900 K": -283}, "gap_of_these_bands_eV": 1.91}, "ground_state": {"method": "r²SCAN", "program": "dft", "energy_above_hull_meV_per_atom": 0, "magnetic_order": "none"}, "notes_on_the_results": {"notes": ["HSE06's levels were calculated at every k-point. A rough fit to them, from r²SCAN's bands, served only to choose the first of those k-points.", "The bands have a gap of 1.91 eV, against a gap of 0.77 eV in r²SCAN with spin–orbit coupling.", "Within 0.3 eV of their bottom, the conduction bands have minima at X (3 valleys), at X (3 valleys, 0.14 eV higher) and at Γ (one valley, 0.17 eV higher). Valleys with a barrier of under 15 meV between them count as one. Where two bands cross, the interpolation can make the crossing look like a valley.", "The sums count the calculated bands' states within 1.2 eV of the band edges, with BoltzTraP2's limit on the Fermi function's argument (fd._FD_XMAX) set to 60. For the second set, our script finds the mean squared velocity at each energy in bins of 0.005 meV, on up to eight randomly shifted k-meshes.", "BoltzTraP2 interpolated the bands from 119 k-points that symmetry leaves distinct, and misses further points near the edges by about 1 meV. As a check, the sums were repeated with those further points in the interpolation, with other random shifts. That changes the given tables of Seebeck coefficients and conductivities by 2% or less, with a coefficient's size taken as at least 86 μV/K and at most 500.", "The undoped values hang on the gap, and the coefficient above all on the assumption that electrons and holes have the same relaxation time. At 900 K they hold only for a perfect crystal, since a real one's defects can outnumber so few carriers. At 300 and 600 K so few carriers cross the gap that they aren't given.", "The highest power factor is sought among the dopings of 10¹⁷ to 10²¹ per cm³ that give the coefficient the carriers' own sign, and leave the Fermi level within 0.5 eV of the gap. At 300, 600 and 900 K it is still rising at one of those limits."]}, "run_times": {"this_property": ["r²SCAN+SOC single point with band energies, 6 runs (4 atoms, 432 k-points): from 8 s (bands at 17 k-points) to 16 s (bands at 97 k-points) on 4 vCPUs (AMD EPYC), summing to 61 s.", "Gaussian-process model of a hybrid's correction to the bands, 5 runs: 1 s each on 4 vCPUs (Intel Xeon), summing to 5 s.", "HSE06+SOC single point with band energies, 5 runs (4 atoms, 6×6×6 k-mesh, light settings): from 32 s (bands at 17 k-points) to 39 s (bands at 22 k-points) on 16 vCPUs, summing to 3.0 min.", "HSE06+SOC single point with band energies, 2 runs (4 atoms, 6×6×6 k-mesh, light settings): 2.9 min (bands at 6 k-points) and 4.1 min (bands at 135 k-points) on 4 vCPUs (Intel Xeon).", "BoltzTraP2, band interpolation and Boltzmann transport, 2 runs (4 atoms, 7 bands): 37 s (119 irreducible k-points) and 39 s (155 irreducible k-points) on 4 vCPUs (AMD EPYC).", "BoltzTraP2, band interpolation and search for valleys (4 atoms, 7 bands, 119 irreducible k-points): 9 s on 4 vCPUs (AMD EPYC).", "Together these used 85 vCPU-minutes."]}}